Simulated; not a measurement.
{"formula": "LiCoO2", "space_group": "R-3m", "property": "an insulator's quasiparticle gap, as photoemission measures it", "method": {"name": "G₀W₀, starting from the crystal as relaxed in r²SCAN+U (U = 2.3 eV on Co)", "program": "dft", "settings": {"start": "PBE"}, "as_run": ["G₀W₀ from PBE, by the DFT code, on the structure that r²SCAN+U relaxed in the DFT code, with the screening's full dependence on frequency and without spin–orbit coupling or phonons."], "by_quantity": ["band gap, least direct gap: G₀W₀ from PBE"], "in_general": "One step of many-body perturbation theory corrects a starting functional's band edges for screened exchange and correlation. Excitons, phonons and spin–orbit coupling, which usually lower absorption edges, are left out. Started from r²SCAN it averaged 0.1 eV above 24 simple solids' measured gaps, and started from HSE06 0.3, scattering by 0.2. From r²SCAN, shallow filled d levels left gaps too narrow, by 1.4 eV in CuCl and 0.5 in ZnO, probably partly because our basis is incomplete. The DFT code calculates the quasiparticle levels. Our own scripts extrapolate them in plane waves and k-points, interpolate the corrections onto the crystal's denser bands, and for heavy atoms may estimate spin–orbit coupling from its effect in r²SCAN.", "caveats": ["One step of GW depends on its start. From PBE it usually leaves gaps too narrow, most with shallow filled d levels, or where it more than doubles PBE's gap."]}, "structure": {"cell": {"a": 2.807, "c": 14.002}, "sites": [["Li", "3a", 0, 0, 0], ["Co", "3b", 0, 0, 0.5], ["O", "6c", 0, 0, 0.2398]], "relaxed_in": "r²SCAN+U (U = 2.3 eV on Co)", "starting_structure": "a measured one from the Crystallography Open Database"}, "values": {"band_gap_by_G₀W₀_from_PBE_in_eV": 2.11, "least_direct_gap_by_G₀W₀_from_PBE_in_eV": 2.13, "excess_of_the_least_direct_gap_over_the_band_gap_by_G₀W₀_from_PBE_in_eV": 0.02}, "notes_on_the_results": {"notes": ["G₀W₀ from PBE, by the DFT code, on the structure that r²SCAN+U relaxed in the DFT code, with the screening's full dependence on frequency and without spin–orbit coupling or phonons.", "Band gap by G₀W₀: 2.11 eV, indirect, from a point near k = (0.12, 0.13, 1.5) to a point near k = (0.27, 0, 1.14). The least direct gap is 2.13 eV, at a point near k = (0.27, 0, 1.14). Other k-points, in another valley or along a flat band, lie so near an edge in energy that whether the gap is direct is too close to tell. Taken at face value, the valence band is 0.01 eV lower at a point near k = (0.19, 0, 1.33) than at a point near k = (0.12, 0.13, 1.5). In r²SCAN+U the valence-band top is at a point near k = (0.16, 0.01, 1.37), where G₀W₀'s band is too near its own top to tell which is higher. Here k is in the reciprocal axes of the conventional cell.", "In PBE, G₀W₀'s two edge states lie 1.13 eV apart. With bare exact exchange in place of PBE's exchange and correlation they would lie 16.0 eV apart, so screening takes back 13.9 eV. The quasiparticles' weights Z are 0.63 at the top and 0.65 at the bottom.", "Convergence: 256 k-points, with the screening and the empty bands cut off at 100 eV, give an unconverged 2.28 eV. Extrapolating the mesh, from 128 and 256 points, changes that by 0.00 eV. Extrapolating the basis, by runs with harder PAW files and cutoffs of up to 600 eV on a coarser mesh, changes it by −0.17 eV. The numerical error is about ±0.09 eV, mostly from the basis.", "If the gap lies between d levels of Co, it is among the least sure in GW, and two starts can differ by over 0.5 eV. "], "on_the_method": {"caveats": ["The numerical error is about ±0.09 eV, mostly from the basis."], "uncertainty_of_the_calculation": {"band gap": "0.09 eV"}}}, "run_times": {"this_calculation": ["G₀W₀@PBE quasiparticle energies with their ground state, 6 runs (4 atoms): from 3 s (16 k-points, 88 bands, 100 eV screening cutoff) to 3.8 min (16 k-points, 1,079 bands, 600 eV screening cutoff) on 4 vCPUs, summing to 8.5 min.", "r²SCAN+U single point with band energies (4 atoms, 1,323 k-points, bands at 23 k-points): 3 s on 4 vCPUs (Intel Xeon).", "Together these used 34 vCPU-minutes."]}}